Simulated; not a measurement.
{"formula": "Sr24Ta8O43", "space_group": "P1", "property": "electric field gradients and quadrupole couplings", "method": {"name": "r²SCAN", "program": "dft", "known_error": "In our tests on 74 crystals, none a known magnet or with a U, 83 quadrupole couplings lay typically 10% from the measured ones, but small ones can be far off, and in four salts with nearly degenerate d orbitals Fe's Mössbauer splittings were mostly 1.6 to 3 times too large."}, "notes": ["The gradients are for atoms at rest. Vzz is the tensor's principal value of largest size. A coupling is the size of eQVzz/h, for the isotope's tabulated quadrupole moment Q (Stone, IAEA, INDC(NDS)-0833, 2021). A site's number counts its element's sites in the structure's order.", "Spin–orbit coupling is left out, which can move the gradients at and beside Ta. In our tests it moved some heavy elements' by next to nothing, and Bi's in Bi₂Se₃ by over half.", "The gradients are those of the magnetic state, whose order, uneven filling of the orbitals or slight distortion can give a site a gradient or an asymmetry that the structure's symmetry forbids. Where it makes a site's atoms differ, the largest is given. An NQR line leaves out the hyperfine field of that order, which would split it.", "The remaining notes are on the crystal's structure and ground state.", "r²SCAN can choose the wrong magnetic order, or give one to a crystal that really has none."], "caution": "Some of these results are doubtful; see the notes after them.", "structure": {"cell": {"a": 5.99, "b": 5.97, "c": 38.761, "alpha": 85.66, "beta": 87.1, "gamma": 59.84}, "sites": [["Sr", "1a", 0, 0, 0], ["Sr", "1a", 0.0038, 0.0428, 0.9117], ["Sr", "1a", -0.0065, 0.0887, 0.8241], ["Sr", "1a", 0.1096, 0.1269, 0.6218], ["Sr", "1a", 0.1083, 0.1934, 0.5337], ["Sr", "1a", 0.1135, 0.2363, 0.4448], ["Sr", "1a", 0.2322, 0.3391, 0.1548], ["Sr", "1a", 0.2376, 0.2689, 0.2451], ["Sr", "1a", 0.3469, 0.3874, 0.889], ["Sr", "1a", 0.3536, 0.2967, 0.0613], ["Sr", "1a", 0.3219, 0.4935, 0.7789], ["Sr", "1a", 0.4097, 0.5304, 0.5118], ["Sr", "1a", 0.4588, 0.4213, 0.6838], ["Sr", "1a", 0.4719, 0.6174, 0.408], ["Sr", "1a", 0.5587, 0.6582, 0.1398], ["Sr", "1a", 0.5871, 0.5662, 0.3092], ["Sr", "1a", 0.6811, 0.661, 0.0466], ["Sr", "1a", 0.6628, 0.6962, 0.9573], ["Sr", "1a", 0.6632, 0.7848, 0.7599], ["Sr", "1a", 0.7864, 0.7875, 0.6671], ["Sr", "1a", 0.7854, 0.8189, 0.5758], ["Sr", "1a", 0.7948, 0.9407, 0.3825], ["Sr", "1a", 0.9158, 0.9308, 0.2919], ["Sr", "1a", 0.9088, 0.9557, 0.2028], ["Ta", "1a", 0.0614, 0.1865, 0.7227], ["Ta", "1a", 0.1901, 0.3276, 0.3475], ["Ta", "1a", 0.3339, 0.3486, 0.9769], ["Ta", "1a", 0.4488, 0.4744, 0.5991], ["Ta", "1a", 0.5726, 0.6161, 0.224], ["Ta", "1a", 0.6881, 0.7256, 0.8487], ["Ta", "1a", 0.804, 0.9056, 0.4708], ["Ta", "1a", 0.9591, 0.057, 0.1009], ["O", "1a", -0.0671, 0.6636, 0.5106], ["O", "1a", 0.058, 0.8327, 0.1407], ["O", "1a", 0.0403, 0.3937, 0.0094], ["O", "1a", -0.0777, 0.7368, 0.8114], ["O", "1a", 0.0896, 0.234, 0.3083], ["O", "1a", 0.0887, 0.6741, 0.9505], ["O", "1a", 0.2668, 0.1381, 0.9465], ["O", "1a", 0.0612, 0.5143, 0.7231], ["O", "1a", 0.1707, 0.9629, 0.7629], ["O", "1a", 0.1763, 0.7934, 0.4582], ["O", "1a", 0.1438, 0.5273, 0.6294], ["O", "1a", 0.2227, 0.8, 0.5696], ["O", "1a", 0.3794, 0.2699, 0.5673], ["O", "1a", 0.1955, 0.6522, 0.3485], ["O", "1a", 0.3034, 0.0956, 0.3871], ["O", "1a", 0.2712, 0.6703, 0.2547], ["O", "1a", 0.3263, 0.9143, 0.0864], ["O", "1a", 0.3606, -0.1949, 0.8718], ["O", "1a", 0.3489, 0.946, 0.1951], ["O", "1a", 0.4929, 0.4116, 0.1933], ["O", "1a", 0.424, 0.0387, 0.7063], ["O", "1a", 0.4558, 0.1113, 0.4892], ["O", "1a", 0.4175, 0.5543, 0.0091], ["O", "1a", 0.563, 0.0201, 0.0043], ["O", "1a", 0.5527, 0.1807, 0.3304], ["O", "1a", 0.5886, 0.2699, 0.1141], ["O", "1a", 0.6251, 0.3128, 0.9466], ["O", "1a", 0.607, 0.5452, 0.8145], ["O", "1a", 0.5181, 0.681, 0.6319], ["O", "1a", 0.6665, 0.1453, 0.6261], ["O", "1a", 0.7565, 0.4209, 0.5717], ["O", "1a", 0.7689, 0.7022, 0.4379], ["O", "1a", 0.7262, -0.0124, 0.8716], ["O", "1a", 0.6907, 0.39, 0.7373], ["O", "1a", 0.6542, 0.8188, 0.2559], ["O", "1a", 0.7956, 0.2879, 0.2508], ["O", "1a", 0.7268, 0.1907, 0.4328], ["O", "1a", 0.9274, 0.423, 0.8738], ["O", "1a", 0.8243, 0.5301, 0.3626], ["O", "1a", 0.8679, 0.9543, 0.0617], ["O", "1a", 0.8734, 0.557, 0.1939], ["O", "1a", 0.9617, 0.0907, 0.6837], ["O", "1a", 0.9577, 0.3872, 0.1013]], "relaxed_in": "r²SCAN", "starting_structure": "a calculated one from the Materials Project"}, "values": {"sites": {"Sr1": {"Vzz_1e21_V_per_m2": 3.65, "asymmetry": 0.46, "isotope": "87Sr", "quadrupole_coupling_size_MHz": 26.9, "highest_NQR_line_MHz": 4.41}, "Sr2": {"Vzz_1e21_V_per_m2": -1.89, "asymmetry": 0.28, "isotope": "87Sr", "quadrupole_coupling_size_MHz": 13.9, "highest_NQR_line_MHz": 2.31}, "Sr3": {"Vzz_1e21_V_per_m2": -4.33, "asymmetry": 0.49, "isotope": "87Sr", "quadrupole_coupling_size_MHz": 32.0, "highest_NQR_line_MHz": 5.22}, "Sr4": {"Vzz_1e21_V_per_m2": 2.26, "asymmetry": 0.72, "isotope": "87Sr", "quadrupole_coupling_size_MHz": 16.7, "highest_NQR_line_MHz": 2.66}, "Sr5": {"Vzz_1e21_V_per_m2": -4.89, "asymmetry": 0.83, "isotope": "87Sr", "quadrupole_coupling_size_MHz": 36.0, "highest_NQR_line_MHz": 5.65}, "Sr6": {"Vzz_1e21_V_per_m2": 6.83, "asymmetry": 0.73, "isotope": "87Sr", "quadrupole_coupling_size_MHz": 50.4, "highest_NQR_line_MHz": 8.02}, "Sr7": {"Vzz_1e21_V_per_m2": 6.84, "asymmetry": 0.85, "isotope": "87Sr", "quadrupole_coupling_size_MHz": 50.4, "highest_NQR_line_MHz": 7.89}, "Sr8": {"Vzz_1e21_V_per_m2": 2.7, "asymmetry": 0.09, "isotope": "87Sr", "quadrupole_coupling_size_MHz": 19.9, "highest_NQR_line_MHz": 3.32}, "Sr9": {"Vzz_1e21_V_per_m2": 3.72, "asymmetry": 0.2, "isotope": "87Sr", "quadrupole_coupling_size_MHz": 27.4, "highest_NQR_line_MHz": 4.55}, "Sr10": {"Vzz_1e21_V_per_m2": -9.36, "asymmetry": 0.8, "isotope": "87Sr", "quadrupole_coupling_size_MHz": 69.0, "highest_NQR_line_MHz": 10.9}, "Sr11": {"Vzz_1e21_V_per_m2": 6.46, "asymmetry": 0.81, "isotope": "87Sr", "quadrupole_coupling_size_MHz": 47.7, "highest_NQR_line_MHz": 7.51}, "Sr12": {"Vzz_1e21_V_per_m2": -6.88, "asymmetry": 0.56, "isotope": "87Sr", "quadrupole_coupling_size_MHz": 50.8, "highest_NQR_line_MHz": 8.24}, "Sr13": {"Vzz_1e21_V_per_m2": -8.79, "asymmetry": 0.75, "isotope": "87Sr", "quadrupole_coupling_size_MHz": 64.8, "highest_NQR_line_MHz": 10.3}, "Sr14": {"Vzz_1e21_V_per_m2": 8.0, "asymmetry": 0.3, "isotope": "87Sr", "quadrupole_coupling_size_MHz": 59.0, "highest_NQR_line_MHz": 9.76}, "Sr15": {"Vzz_1e21_V_per_m2": -8.46, "asymmetry": 0.81, "isotope": "87Sr", "quadrupole_coupling_size_MHz": 62.4, "highest_NQR_line_MHz": 9.81}, "Sr16": {"Vzz_1e21_V_per_m2": -8.38, "asymmetry": 0.81, "isotope": "87Sr", "quadrupole_coupling_size_MHz": 61.8, "highest_NQR_line_MHz": 9.72}, "Sr17": {"Vzz_1e21_V_per_m2": 7.59, "asymmetry": 1.0, "isotope": "87Sr", "quadrupole_coupling_size_MHz": 56.0, "highest_NQR_line_MHz": 8.53}, "Sr18": {"Vzz_1e21_V_per_m2": 9.23, "asymmetry": 0.54, "isotope": "87Sr", "quadrupole_coupling_size_MHz": 68.1, "highest_NQR_line_MHz": 11.1}, "Sr19": {"Vzz_1e21_V_per_m2": -8.81, "asymmetry": 0.75, "isotope": "87Sr", "quadrupole_coupling_size_MHz": 65.0, "highest_NQR_line_MHz": 10.3}, "Sr20": {"Vzz_1e21_V_per_m2": -7.24, "asymmetry": 0.95, "isotope": "87Sr", "quadrupole_coupling_size_MHz": 53.4, "highest_NQR_line_MHz": 8.21}, "Sr21": {"Vzz_1e21_V_per_m2": -5.43, "asymmetry": 0.95, "isotope": "87Sr", "quadrupole_coupling_size_MHz": 40.0, "highest_NQR_line_MHz": 6.15}, "Sr22": {"Vzz_1e21_V_per_m2": -10.3, "asymmetry": 0.5, "isotope": "87Sr", "quadrupole_coupling_size_MHz": 76.2, "highest_NQR_line_MHz": 12.4}, "Sr23": {"Vzz_1e21_V_per_m2": -8.15, "asymmetry": 0.7, "isotope": "87Sr", "quadrupole_coupling_size_MHz": 60.1, "highest_NQR_line_MHz": 9.6}, "Sr24": {"Vzz_1e21_V_per_m2": -5.35, "asymmetry": 0.9, "isotope": "87Sr", "quadrupole_coupling_size_MHz": 39.5, "highest_NQR_line_MHz": 6.13}, "Ta1": {"Vzz_1e21_V_per_m2": -23.2, "asymmetry": 0.5, "isotope": "181Ta", "quadrupole_coupling_size_MHz": 1777, "highest_NQR_line_MHz": 371}, "Ta2": {"Vzz_1e21_V_per_m2": -24.9, "asymmetry": 0.44, "isotope": "181Ta", "quadrupole_coupling_size_MHz": 1911, "highest_NQR_line_MHz": 402}, "Ta3": {"Vzz_1e21_V_per_m2": -5.19, "asymmetry": 0.98, "isotope": "181Ta", "quadrupole_coupling_size_MHz": 398, "highest_NQR_line_MHz": 76.4}, "Ta4": {"Vzz_1e21_V_per_m2": 3.84, "asymmetry": 0.48, "isotope": "181Ta", "quadrupole_coupling_size_MHz": 295, "highest_NQR_line_MHz": 61.6}, "Ta5": {"Vzz_1e21_V_per_m2": 4.95, "asymmetry": 0.41, "isotope": "181Ta", "quadrupole_coupling_size_MHz": 380, "highest_NQR_line_MHz": 79.9}, "Ta6": {"Vzz_1e21_V_per_m2": 41.9, "asymmetry": 0.15, "isotope": "181Ta", "quadrupole_coupling_size_MHz": 3215, "highest_NQR_line_MHz": 687}, "Ta7": {"Vzz_1e21_V_per_m2": 39.6, "asymmetry": 0.15, "isotope": "181Ta", "quadrupole_coupling_size_MHz": 3036, "highest_NQR_line_MHz": 649}, "Ta8": {"Vzz_1e21_V_per_m2": -22.9, "asymmetry": 0.31, "isotope": "181Ta", "quadrupole_coupling_size_MHz": 1755, "highest_NQR_line_MHz": 372}, "O1": {"Vzz_1e21_V_per_m2": 3.03, "asymmetry": 0.26, "Vzz_axis": "at 82° to its shortest bond (to Ta)", "isotope": "17O", "quadrupole_coupling_size_MHz": 1.87, "highest_NQR_line_MHz": 0.555}, "O2": {"Vzz_1e21_V_per_m2": -1.33, "asymmetry": 0.57, "Vzz_axis": "at 70° to its shortest bond (to Ta)", "isotope": "17O", "quadrupole_coupling_size_MHz": 0.824, "highest_NQR_line_MHz": 0.234}, "O3": {"Vzz_1e21_V_per_m2": -1.35, "asymmetry": 0.38, "Vzz_axis": "at 51° to its shortest bond (to Ta)", "isotope": "17O", "quadrupole_coupling_size_MHz": 0.835, "highest_NQR_line_MHz": 0.244}, "O4": {"Vzz_1e21_V_per_m2": 2.31, "asymmetry": 0.73, "Vzz_axis": "at 61° to its shortest bond (to Ta)", "isotope": "17O", "quadrupole_coupling_size_MHz": 1.43, "highest_NQR_line_MHz": 0.396}, "O5": {"Vzz_1e21_V_per_m2": 2.04, "asymmetry": 0.66, "Vzz_axis": "at 73° to its shortest bond (to Ta)", "isotope": "17O", "quadrupole_coupling_size_MHz": 1.26, "highest_NQR_line_MHz": 0.354}, "O6": {"Vzz_1e21_V_per_m2": 1.42, "asymmetry": 0.54, "Vzz_axis": "at 89° to its shortest bond (to Ta)", "isotope": "17O", "quadrupole_coupling_size_MHz": 0.878, "highest_NQR_line_MHz": 0.25}, "O7": {"Vzz_1e21_V_per_m2": 1.36, "asymmetry": 0.88, "Vzz_axis": "at 88° to its shortest bond (to Ta)", "isotope": "17O", "quadrupole_coupling_size_MHz": 0.844, "highest_NQR_line_MHz": 0.228}, "O8": {"Vzz_1e21_V_per_m2": -3.59, "asymmetry": 0.16, "Vzz_axis": "at 88° to its shortest bond (to Ta)", "isotope": "17O", "quadrupole_coupling_size_MHz": 2.22, "highest_NQR_line_MHz": 0.664}, "O9": {"Vzz_1e21_V_per_m2": -1.82, "asymmetry": 0.34, "Vzz_axis": "at 77° to its shortest bond (to Ta)", "isotope": "17O", "quadrupole_coupling_size_MHz": 1.13, "highest_NQR_line_MHz": 0.33}, "O10": {"Vzz_1e21_V_per_m2": 2.61, "asymmetry": 0.72, "Vzz_axis": "at 59° to its shortest bond (to Ta)", "isotope": "17O", "quadrupole_coupling_size_MHz": 1.61, "highest_NQR_line_MHz": 0.447}, "O11": {"Vzz_1e21_V_per_m2": -1.45, "asymmetry": 0.79, "Vzz_axis": "at 45° to its shortest bond (to Ta)", "isotope": "17O", "quadrupole_coupling_size_MHz": 0.896, "highest_NQR_line_MHz": 0.245}, "O12": {"Vzz_1e21_V_per_m2": 0.99, "asymmetry": 0.57, "Vzz_axis": "at 89° to its shortest bond (to Ta)", "isotope": "17O", "quadrupole_coupling_size_MHz": 0.611, "highest_NQR_line_MHz": 0.174}, "O13": {"Vzz_1e21_V_per_m2": -1.11, "asymmetry": 0.62, "Vzz_axis": "at 42° to its shortest bond (to Ta)", "isotope": "17O", "quadrupole_coupling_size_MHz": 0.688, "highest_NQR_line_MHz": 0.194}, "O14": {"Vzz_1e21_V_per_m2": -4.09, "asymmetry": 0.22, "Vzz_axis": "at 89° to its shortest bond (to Ta)", "isotope": "17O", "quadrupole_coupling_size_MHz": 2.53, "highest_NQR_line_MHz": 0.752}, "O15": {"Vzz_1e21_V_per_m2": -1.74, "asymmetry": 0.25, "Vzz_axis": "at 83° to its shortest bond (to Ta)", "isotope": "17O", "quadrupole_coupling_size_MHz": 1.08, "highest_NQR_line_MHz": 0.32}, "O16": {"Vzz_1e21_V_per_m2": -1.5, "asymmetry": 0.76, "Vzz_axis": "at 38° to its shortest bond (to Ta)", "isotope": "17O", "quadrupole_coupling_size_MHz": 0.929, "highest_NQR_line_MHz": 0.256}, "O17": {"Vzz_1e21_V_per_m2": 1.17, "asymmetry": 0.63, "Vzz_axis": "at 76° to its shortest bond (to Ta)", "isotope": "17O", "quadrupole_coupling_size_MHz": 0.726, "highest_NQR_line_MHz": 0.204}, "O18": {"Vzz_1e21_V_per_m2": 2.43, "asymmetry": 0.65, "Vzz_axis": "at 68° to its shortest bond (to Ta)", "isotope": "17O", "quadrupole_coupling_size_MHz": 1.5, "highest_NQR_line_MHz": 0.421}, "O19": {"Vzz_1e21_V_per_m2": 0.57, "asymmetry": 0.48, "Vzz_axis": "at 88° to its shortest bond (to Ta)", "isotope": "17O", "quadrupole_coupling_size_MHz": 0.355, "highest_NQR_line_MHz": 0.102}, "O20": {"Vzz_1e21_V_per_m2": -0.88, "asymmetry": 0.07, "Vzz_axis": "at 40° to its shortest bond (to Ta)", "isotope": "17O", "quadrupole_coupling_size_MHz": 0.544, "highest_NQR_line_MHz": 0.163}, "O21": {"Vzz_1e21_V_per_m2": -0.93, "asymmetry": 0.97, "isotope": "17O", "quadrupole_coupling_size_MHz": 0.576, "highest_NQR_line_MHz": 0.153}, "O22": {"Vzz_1e21_V_per_m2": 2.19, "asymmetry": 0.53, "Vzz_axis": "at 66° to its shortest bond (to Ta)", "isotope": "17O", "quadrupole_coupling_size_MHz": 1.36, "highest_NQR_line_MHz": 0.388}, "O23": {"Vzz_1e21_V_per_m2": -0.49, "asymmetry": 0.36, "Vzz_axis": "at 80° to its shortest bond (to Ta)", "isotope": "17O", "quadrupole_coupling_size_MHz": 0.302, "highest_NQR_line_MHz": 0.088}, "O24": {"Vzz_1e21_V_per_m2": 1.15, "asymmetry": 0.81, "Vzz_axis": "at 66° to its shortest bond (to Ta)", "isotope": "17O", "quadrupole_coupling_size_MHz": 0.709, "highest_NQR_line_MHz": 0.194}, "O25": {"Vzz_1e21_V_per_m2": 0.74, "asymmetry": 0.99, "isotope": "17O", "quadrupole_coupling_size_MHz": 0.456, "highest_NQR_line_MHz": 0.121}, "O26": {"Vzz_1e21_V_per_m2": 1.13, "asymmetry": 0.67, "Vzz_axis": "at 83° to its shortest bond (to Ta)", "isotope": "17O", "quadrupole_coupling_size_MHz": 0.698, "highest_NQR_line_MHz": 0.195}, "O27": {"Vzz_1e21_V_per_m2": 1.63, "asymmetry": 0.39, "Vzz_axis": "at 87° to its shortest bond (to Ta)", "isotope": "17O", "quadrupole_coupling_size_MHz": 1.01, "highest_NQR_line_MHz": 0.294}, "O28": {"Vzz_1e21_V_per_m2": 2.95, "asymmetry": 0.54, "Vzz_axis": "at 64° to its shortest bond (to Ta)", "isotope": "17O", "quadrupole_coupling_size_MHz": 1.83, "highest_NQR_line_MHz": 0.521}, "O29": {"Vzz_1e21_V_per_m2": 0.68, "asymmetry": 0.86, "Vzz_axis": "at 87° to its shortest bond (to Ta)", "isotope": "17O", "quadrupole_coupling_size_MHz": 0.421, "highest_NQR_line_MHz": 0.114}, "O30": {"Vzz_1e21_V_per_m2": 1.24, "asymmetry": 0.55, "Vzz_axis": "at 69° to its shortest bond (to Ta)", "isotope": "17O", "quadrupole_coupling_size_MHz": 0.77, "highest_NQR_line_MHz": 0.219}, "O31": {"Vzz_1e21_V_per_m2": 1.71, "asymmetry": 0.39, "Vzz_axis": "at 79° to its shortest bond (to Ta)", "isotope": "17O", "quadrupole_coupling_size_MHz": 1.06, "highest_NQR_line_MHz": 0.308}, "O32": {"Vzz_1e21_V_per_m2": 1.02, "asymmetry": 0.77, "Vzz_axis": "at 17° to its shortest bond (to Ta)", "isotope": "17O", "quadrupole_coupling_size_MHz": 0.634, "highest_NQR_line_MHz": 0.174}, "O33": {"Vzz_1e21_V_per_m2": 1.39, "asymmetry": 0.18, "Vzz_axis": "at 72° to its shortest bond (to Ta)", "isotope": "17O", "quadrupole_coupling_size_MHz": 0.858, "highest_NQR_line_MHz": 0.256}, "O34": {"Vzz_1e21_V_per_m2": 1.27, "asymmetry": 0.83, "Vzz_axis": "at 87° to its shortest bond (to Ta)", "isotope": "17O", "quadrupole_coupling_size_MHz": 0.786, "highest_NQR_line_MHz": 0.214}, "O35": {"Vzz_1e21_V_per_m2": 0.29, "asymmetry": 0.95, "Vzz_axis": "at 89° to its shortest bond (to Ta)", "isotope": "17O", "quadrupole_coupling_size_MHz": 0.179, "highest_NQR_line_MHz": 0.048}, "O36": {"Vzz_1e21_V_per_m2": 1.23, "asymmetry": 0.79, "Vzz_axis": "at 68° to its shortest bond (to Ta)", "isotope": "17O", "quadrupole_coupling_size_MHz": 0.76, "highest_NQR_line_MHz": 0.208}, "O37": {"Vzz_1e21_V_per_m2": 2.12, "asymmetry": 0.68, "Vzz_axis": "at 49° to its shortest bond (to Ta)", "isotope": "17O", "quadrupole_coupling_size_MHz": 1.31, "highest_NQR_line_MHz": 0.366}, "O38": {"Vzz_1e21_V_per_m2": -0.75, "asymmetry": 0.81, "Vzz_axis": "at 69° to its shortest bond (to Ta)", "isotope": "17O", "quadrupole_coupling_size_MHz": 0.465, "highest_NQR_line_MHz": 0.127}, "O39": {"Vzz_1e21_V_per_m2": 1.35, "asymmetry": 0.78, "Vzz_axis": "at 85° to its shortest bond (to Ta)", "isotope": "17O", "quadrupole_coupling_size_MHz": 0.833, "highest_NQR_line_MHz": 0.228}, "O40": {"Vzz_1e21_V_per_m2": 1.65, "asymmetry": 0.59, "Vzz_axis": "at 71° to its shortest bond (to Ta)", "isotope": "17O", "quadrupole_coupling_size_MHz": 1.02, "highest_NQR_line_MHz": 0.29}, "O41": {"Vzz_1e21_V_per_m2": 1.53, "asymmetry": 0.34, "Vzz_axis": "at 84° to its shortest bond (to Ta)", "isotope": "17O", "quadrupole_coupling_size_MHz": 0.949, "highest_NQR_line_MHz": 0.279}, "O42": {"Vzz_1e21_V_per_m2": 1.96, "asymmetry": 0.75, "Vzz_axis": "at 75° to its shortest bond (to Ta)", "isotope": "17O", "quadrupole_coupling_size_MHz": 1.21, "highest_NQR_line_MHz": 0.335}, "O43": {"Vzz_1e21_V_per_m2": -3.88, "asymmetry": 0.11, "Vzz_axis": "at 90° to its shortest bond (to Ta)", "isotope": "17O", "quadrupole_coupling_size_MHz": 2.4, "highest_NQR_line_MHz": 0.719}}}, "ground_state": {"method": "r²SCAN", "program": "dft", "energy_above_hull_meV_per_atom": 39, "magnetic_order": "ferromagnetic", "kind_of_order_is_decided_in_this_method": false}, "notes_on_the_results": {"notes": ["By Löwdin's projections, O14's p orbital along the axis of Vzz holds 1.71 electrons, and the two across it 1.63 each on average; O43's p orbital along the axis of Vzz holds 1.71 electrons, and the two across it 1.63 each on average; O8's p orbital along the axis of Vzz holds 1.71 electrons, and the two across it 1.63 each on average. These counts move charge from anions to cations, so they compare only between sites with like neighbours, and to about 0.03 electron. In our tests an imbalance of under 0.2 electron followed the gradient poorly.", "Where the asymmetry is near 1, Vzz's sign and axis say little.", "The remaining notes are on the crystal's structure and ground state.", "The crystal's relaxation moved far from the starting structure.", "The magnetic order is undecided, since no order with opposed spins was tried.", "In r²SCAN, a gap as narrow as this crystal's is often half the real one, or less."]}, "run_times": {"this_property": ["r²SCAN single point with electric field gradients (75 atoms, 49 k-points, spin-polarised): 20 min on 16 vCPUs (AMD EPYC).", "r²SCAN single point (75 atoms, 49 k-points, spin-polarised): 16 min on 16 vCPUs (AMD EPYC).", "Together these used 9.6 vCPU-hours."]}}